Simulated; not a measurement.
{"formula": "Nb2Ru3Zn", "space_group": "Cmmm", "property": "optical response and colour of a metal", "method": {"name": "r²SCAN", "program": "dft", "known_error": "In our tests on 21 metals, its reflectance near 633 nm missed the measured one by 4 percentage points in the median, but by 19 to 28 in copper, TiN and AuAl₂, and in an earlier test by 38 in VN."}, "notes": ["The spectrum is that of independent particles, without local fields or spin–orbit coupling. The free electrons' damping isn't calculated, but taken as 0.1 eV. The transitions between bands are smeared by 0.1 eV, and their lifetimes, which would smooth peaks and dips, are left out.", "A reflectance is a flat surface's at normal incidence, and the colour is that of its mirror reflection in daylight. They and ε are means over polarisations. The film is free-standing and has that mean ε, and the sunlight is AM1.5G. The sphere is far smaller than the wavelength, and a value for a range is a mean over photon energy.", "The lowest plasmon is taken as the first energy at which ε₁ rises through zero with an ε₂ under 2, or under 5 if that zero is sharp. The strongest peak of energy loss can lie far higher. Over 8 eV ε₁ often grazes zero, so the plasmon can be many eV wide, and another zero could have counted. Its energy hasn't been tested against measurement."], "values": {"unscreened_plasma_energy_of_free_electrons_eV": 3.28, "least_unscreened_plasma_energy_over_polarisations_eV": 2.68, "polarisation_of_plasmon_and_onset": "along c", "lowest_plasmon_eV": 14.03, "interband_onset_eV": null, "reflectance_percent": {"450 nm": 62, "550 nm": 59, "633 nm": 57, "650 nm": 57}, "permittivity_at_633_nm": {"ε1": 23, "ε2": 33}, "interband_ε2": {"0.5 eV": 36, "0.75 eV": 31, "1 eV": 28, "1.25 eV": 28, "1.5 eV": 27, "2 eV": 34, "3 eV": 32, "5 eV": 13}, "colour_CIELAB": {"L*": 81, "a*": -1, "b*": -3, "C*": 3}, "sunlight_absorbed_by_an_opaque_piece_percent": 42, "daylight_through_a_10_nm_film_percent": 10, "width_of_hyperbolic_range_eV": 0.0, "absorption_of_a_small_sphere_in_water_um2_per_um3": {"400 to 700 nm": 6.2, "700 to 1350 nm": 2.7}, "mean_interband_ε2_from_800_to_2500_nm": 29}, "structure": {"cell": {"a": 4.344, "b": 13.025, "c": 3.174}, "sites": [["Nb", "4i", 0, 0.341, 0], ["Ru", "2c", 0.5, 0, 0.5], ["Ru", "4j", 0, 0.1704, 0.5], ["Zn", "2a", 0, 0, 0]], "relaxed_in": "r²SCAN", "starting_structure": "a calculated one from the Alexandria database"}, "ground_state": {"method": "r²SCAN", "program": "dft", "energy_above_hull_meV_per_atom": 3, "magnetic_order": "none"}, "notes_on_the_results": {"notes": ["The free electrons' plasma energy is 3.28 eV (3.1 along a, 2.7 along b and 3.9 along c). The plasmon is given for light polarised along c, where the crystal conducts best. That polarisation's ε₁ first rises through zero at 0.99 eV, but with an ε₂ of 34 that is too damped to count as a plasmon. The lowest zero that is sharp, or has little loss, is the plasmon at 14.03 eV.", "Up to 8 eV, the mean ε₂ of the transitions between bands has a local peak of 43 at 2.5 eV. For light polarised along c, the ε₂ of the transitions between bands is already over 1 at 0.3 eV, the lowest energy that is looked at, so no onset is given. A clear window, in which it stays under 1 just above the plasmon, is looked for only where the plasmon lies under 5 eV.", "At 633 nm, depending on the polarisation, it reflects 57% along a, 59% along b and 56% along c, a contrast of 3 points.", "The absorption of a small sphere of it in water has no strong, clear peak between 0.5 and 5 eV, but rises to 39 μm² per μm³ by 5 eV. The sphere's plasmon needs ε₁ near −3.5 and a small ε₂.", "From 2.57 eV to 3.30 eV, ε₁ is negative for one polarisation and positive for another, and that is the widest of several such stretches. But to count as hyperbolic it has to be larger in size than ε₂ in both, and no such range is 0.05 eV wide. Within that stretch it comes nearest at 2.88 eV, where ε is −5.5 + 35i along a, 2.5 + 30i along b and 5.3 + 35i along c."]}, "run_times": {"this_property": ["r²SCAN single point with independent-particle optics (6 atoms, 640 k-points, 160-point k-mesh for the optics, 97 bands, k·p interpolation between the k-points): 72 s on 4 vCPUs (AMD EPYC)."]}}